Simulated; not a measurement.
{"formula": "RaAcAgS3", "space_group": "C2/m", "property": "refractive index and optical absorption", "method": {"name": "r²SCAN+rVV10 by independent particles, moved to HSE06's gap, without excitons, local fields, phonons or spin–orbit coupling", "program": "dft", "known_error": "In our tests on 54 crystals with direct gaps over 1.2 eV, it missed the refractive index measured below the gap by 3% on average, while Abbe numbers were about a quarter too high, and absorption near the edge was often only half the measured."}, "notes": ["The onsets share the error of HSE06's gap. In our tests on 80 compounds of Cu or Ag, HSE06 missed the measured gap by 0.35 eV on average, and was usually too narrow.", "The remaining notes are on the crystal's structure and ground state.", "Nearly all the compounds of Ra from which the hull is built are copies of like elements' compounds, so a missing competing phase is likelier than usual.", "r²SCAN+rVV10 puts Cu's and Ag's filled d levels too high, so such a compound's gap is typically 0.6 to 1.1 eV too narrow, and can close."], "values": {"refractive_index_at_long_wavelengths": 2.34, "electronic_permittivity": 5.46, "refractive_index_at_589_nm": 2.5, "refractive_index_at_589_nm_by_polarisation": {"nearly perpendicular to the bc plane": 2.44, "at 4° from c": 2.51, "along b": 2.54}, "birefringence_at_long_wavelengths": 0.04, "birefringence_at_589_nm": 0.101, "abbe_number": null, "onset_of_direct_absorption_at_1_per_μm_eV": 2.37, "onset_above_band_gap_eV": 0.15, "onset_of_direct_absorption_at_10_per_μm_eV": 3.51, "direct_absorption_at_589_nm_per_μm": 0, "efficiency_of_an_ideal_solar_cell_0.5_μm_thick_by_direct_absorption_percent": 14.2}, "structure": {"cell": {"a": 18.574, "b": 4.333, "c": 8.783, "beta": 104.23}, "sites": [["Ag", "4i", 0.0203, 0, 0.7103], ["Ra", "4i", 0.3687, 0, 0.9316], ["Ac", "4i", 0.3374, 0, 0.4144], ["S", "2a", 0, 0, 0], ["S", "2d", 0, 0.5, 0.5], ["S", "4i", 0.1719, 0, 0.3585], ["S", "4i", 0.1729, 0, 0.8187]], "relaxed_in": "r²SCAN+rVV10", "starting_structure": "a guess, made by putting other elements into another crystal's structure, with its cell estimated from like compounds, by learned potentials and a fit to DFT's volumes"}, "ground_state": {"method": "r²SCAN+rVV10", "program": "dft", "energy_above_hull_meV_per_atom": 44, "magnetic_order": "none"}, "notes_on_the_results": {"notes": ["Every transition is moved up by 0.66 eV, which makes the least direct gap 2.23 eV, as in HSE06. That is also its band gap.", "The transition across r²SCAN+rVV10's least direct gap, at Γ, is allowed: its Kane energy 2|p|²/m is 1.24 eV, as a mean over polarisations.", "Some polarisation reaches 1 per μm at 2.25 eV, and at 2.74 eV all of them do, a spread of 0.50 eV. The first polarisation lies along b and the last at 32° from a, 90° apart.", "Up to 9 eV, the mean ε₂, smoothed by 0.1 eV, has a peak of 7.4 at 7.0 eV.", "The mean index rises by 0.1420 from 656 to 486 nm, for an Abbe number of 10.6, which doesn't count, since the crystal absorbs at or near those wavelengths.", "Sunlight (AM1.5G) offers 10.2 mA/cm² above the band gap of 2.23 eV, of which a film 500 nm thick on a mirror, with no reflection at its front, absorbs 8.0. With only the radiative loss of a perfect absorber with that gap, a film's efficiency would be 14.2%."]}, "run_times": {"this_property": ["HSE06 single point with band energies (12 atoms, 36 k-points, bands at 4 k-points): 17 s on 32 vCPUs (AMD EPYC).", "r²SCAN+rVV10 single point with independent-particle optics, 2 runs (12 atoms, 60 k-points): 41 s (1 k-point for the optics, 57 empty bands) and 13 min (95 empty bands, k·p interpolation between the k-points) on 4 vCPUs (AMD EPYC).", "Together these used 64 vCPU-minutes."]}}